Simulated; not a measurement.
{"material": "YInO₃/KNbO₃ on KNbO₃(001)", "family": "junctions of perovskite oxides", "design": {"substrate": "KNbO3", "face": "001", "first": "YInO3", "second": "KNbO3"}, "junction": "YInO₃/KNbO₃ on KNbO₃(001)", "structure": "perovskite", "substrate": "KNbO₃", "face": "(001)", "method": {"program": "dft", "version": "0.2.0 for most permittivities and relaxations of superlattices", "settings": "PAW at 520 eV. Each layer is relaxed in r²SCAN as a strained bulk crystal. Its band edges are those of a dielectric-dependent hybrid, which is PBE0 with its share of exact exchange set once to the inverse of the layer's electronic permittivity in r²SCAN. r²SCAN adds the shifts from a finer k-mesh and from spin–orbit coupling. The potentials at the atoms of an r²SCAN superlattice line up the two layers, whose middles are held while the interfaces relax, and the barriers are the mean of its two interfaces'."}, "check_against_measurements": {"summary": "The barrier for holes was compared with five measured junctions (Schafranek et al., 2011; Treske et al., 2015; Baniecki et al., 2017; Kim et al., 2019; Hoffmann et al., 2026), which are too few for a verdict. Two of the five are photoemission values that their authors think 0.3 and 0.4 eV too small, and two more junctions were left out since laboratories disagree. Its mean error was 0.58 eV in a value, more than the measured values' mean size of 0.34 eV, and 0.43 eV in a change between two junctions, which beats predicting no change (0.73 eV) only through one of the five. Two barriers calculated as 1.1 eV were measured as 0.16 and 0.30 eV, and one calculated as −0.54 eV as 0.15 eV. HSE06, which hadn't been chosen beforehand, did better on the same five, with 0.37 eV in a value and 0.16 eV in a change. The barrier for electrons did worse than predicting no change, with a mean error of 1.2 eV on six junctions, whose values were derived from valence offsets and gaps, or from tunnelling fits that their authors call underestimates (Kim et al., 2017 and 2019; Cho et al., 2021). Alloys and the gaps are unchecked.", "properties": {"barrier for holes": {"bar": "missed, with too few cases, an error in a change of 0.43 eV, against a bar of 0.35 and 0.73 for predicting no change, and an error in a value of 0.58 eV, against a bar of 0.17", "least_change_taken_as_resolved": "0.75 eV"}}, "failed": {"barrier for electrons": "an error in a change of 0.83 eV, against a bar of 0.13 and 0.27 for predicting no change"}}, "warnings": "An alloy is one small ordered cell, the interfaces are undoped, and the atoms don't vibrate. Whether a layer could be grown, or would relax its strain, separate or take another structure, is untested. Each bulk layer keeps a centre of inversion, so a ferroelectric is calculated unpolarised. The superlattice's free planes can polarise. In five junctions with a titanate, barring their moves in the plane changed the r²SCAN line-up by up to 0.05 eV. Relaxed in the DFT code's r²SCAN, eleven alloys' lattice constants lay from 0.1% below to 0.8% above the interpolated ones, so an alloy's strains can be out by that much. Two B cations in equal amounts are in rock-salt order, whose gap may be far from a random alloy's. The layers share an AO plane at one interface and a BO₂ plane at the other, and the barriers are the mean of the two. Those planes leave no charge even where the cations' valences differ, so any electron gas is left out.", "definitions": "The barrier for electrons is the second layer's conduction edge less the first's, and that for holes is the first's valence edge less the second's. Of the four methods, the last is the result, and the only one that the check against measurements speaks of. The substrate only sets the lattice in the plane. Strain is positive under tension, against a lattice that in an alloy is interpolated linearly between calculated ones.", "barriers_from_the_first_layer_into_the_second_eV": {"r²SCAN": {"electrons": -1.784, "holes": 0.361}, "HSE06": {"electrons": -1.773, "holes": 0.383}, "dielectric-dependent hybrid": {"electrons": -1.9, "holes": 0.012}, "that hybrid with spin–orbit coupling": {"electrons": -1.94, "holes": 0.008}}, "calculated_alignment": "between straddling and staggered, as one barrier is under 0.1 eV", "layers": [{"material": "YInO₃", "is_an_ordered_model_of_an_alloy": false, "strains_along_the_cell_vectors_in_the_plane_percent": [-0.42, -0.42], "principal_strains_in_the_plane_percent": [-0.42, -0.42], "strain_along_the_growth_percent": 1.22, "mean_bonds_A": {"In–O": 2.165}, "mean_B_O_B_angles_degrees": {"in the plane": 138.2, "across the plane": 132.6}, "electronic_permittivity_r2scan": 4.22, "share_of_exact_exchange": 0.237, "orbitals_of_the_edges_r2scan": {"valence": {"O 2p": 0.941, "In 4d": 0.055}, "conduction": {"O 2s": 0.268, "O 2p": 0.133, "In 5s": 0.339, "Y 4s": 0.01, "Y 5s": 0.247}}, "gap_eV": {"r²SCAN": 3.37, "HSE06": 4.219, "dielectric-dependent hybrid": 4.822, "that hybrid with spin–orbit coupling": 4.822}, "structure_before_relaxing_A": {"symbols": ["O", "O", "O", "O", "O", "O", "O", "O", "O", "O", "O", "O", "In", "In", "In", "In", "Y", "Y", "Y", "Y"], "cell": [[5.652, 0.0, 0.0], [0.0, 5.652, 0.0], [0.0, 0.0, 8.047434]], "positions": [[1.2717, 1.5543, -0.201188], [4.0977, 1.2717, 0.201188], [1.5543, 4.3803, -0.201188], [4.3803, 4.0977, 0.201188], [0.282597, 0.0, 2.011858], [2.543403, 2.826, 2.011858], [1.2717, 1.5543, 4.224905], [4.0977, 1.2717, 3.822529], [1.5543, 4.3803, 4.224905], [4.3803, 4.0977, 3.822529], [-0.282597, 0.0, 6.035575], [3.108597, 2.826, 6.035575], [0.0, 0.0, 0.0], [2.826, 2.826, 0.0], [0.0, 0.0, 4.023717], [2.826, 2.826, 4.023717], [2.826, 0.0, 2.011858], [0.0, 2.826, 2.011858], [2.826, 0.0, 6.035575], [0.0, 2.826, 6.035575]]}, "structure_after_relaxing_A": {"symbols": ["O", "O", "O", "O", "O", "O", "O", "O", "O", "O", "O", "O", "In", "In", "In", "In", "Y", "Y", "Y", "Y"], "cell": [[5.652, 0.0, 0.0], [0.0, 5.652, 0.0], [0.0, 0.0, 8.125139]], "positions": [[1.083028, 1.740188, 7.520854], [3.909028, 1.085812, 0.604285], [1.742972, 4.566188, 7.520854], [4.568972, 3.911812, 0.604285], [0.803907, 0.38729, 2.031285], [2.022093, 3.21329, 2.031285], [1.083028, 1.740188, 4.666855], [3.909028, 1.085812, 3.458284], [1.742972, 4.566188, 4.666855], [4.568972, 3.911812, 3.458284], [4.848093, -0.38729, 6.093854], [3.629907, 2.43871, 6.093854], [-0.0, -0.0, -0.0], [2.826, 2.826, -0.0], [0.0, -0.0, 4.06257], [2.826, 2.826, 4.06257], [2.935429, -0.32874, 2.031285], [-0.109429, 2.49726, 2.031285], [2.716571, 0.32874, 6.093854], [0.109429, 3.15474, 6.093854]]}}, {"material": "KNbO₃", "is_an_ordered_model_of_an_alloy": false, "strains_along_the_cell_vectors_in_the_plane_percent": [0.0, 0.0], "principal_strains_in_the_plane_percent": [0.0, 0.0], "strain_along_the_growth_percent": 0.0, "mean_bonds_A": {"Nb–O": 1.998}, "mean_B_O_B_angles_degrees": {"in the plane": 180.0, "across the plane": 180.0}, "electronic_permittivity_r2scan": 5.73, "share_of_exact_exchange": 0.174, "orbitals_of_the_edges_r2scan": {"valence": {"O 2p": 1.0}, "conduction": {"Nb 4d": 1.0}}, "gap_eV": {"r²SCAN": 1.947, "HSE06": 2.828, "dielectric-dependent hybrid": 2.934, "that hybrid with spin–orbit coupling": 2.889}, "structure_before_relaxing_A": {"symbols": ["O", "O", "O", "O", "O", "O", "O", "O", "O", "O", "O", "O", "Nb", "Nb", "Nb", "Nb", "K", "K", "K", "K"], "cell": [[5.652, 0.0, 0.0], [0.0, 5.652, 0.0], [0.0, 0.0, 7.992]], "positions": [[1.2717, 1.5543, -0.199828], [4.0977, 1.2717, 0.199828], [1.5543, 4.3803, -0.199828], [4.3803, 4.0977, 0.199828], [0.28256, 0.0, 1.998], [2.54344, 2.826, 1.998], [1.2717, 1.5543, 4.195828], [4.0977, 1.2717, 3.796172], [1.5543, 4.3803, 4.195828], [4.3803, 4.0977, 3.796172], [-0.28256, 0.0, 5.994], [3.10856, 2.826, 5.994], [0.0, 0.0, 0.0], [2.826, 2.826, 0.0], [0.0, 0.0, 3.996], [2.826, 2.826, 3.996], [2.826, 0.0, 1.998], [0.0, 2.826, 1.998], [2.826, 0.0, 5.994], [0.0, 2.826, 5.994]]}, "structure_after_relaxing_A": {"symbols": ["O", "O", "O", "O", "O", "O", "O", "O", "O", "O", "O", "O", "Nb", "Nb", "Nb", "Nb", "K", "K", "K", "K"], "cell": [[5.652, 0.0, 0.0], [0.0, 5.652, 0.0], [0.0, 0.0, 7.992261]], "positions": [[1.413109, 1.412932, 7.992041], [4.239109, 1.413068, 0.00022], [1.412891, 4.238932, 7.992041], [4.238891, 4.239068, 0.00022], [-0.000508, -0.000347, 1.998065], [2.826508, 2.825653, 1.998065], [1.413109, 1.412932, 3.99635], [4.239109, 1.413068, 3.99591], [1.412891, 4.238932, 3.99635], [4.238891, 4.239068, 3.99591], [5.652508, 0.000347, 5.994196], [2.825492, 2.826347, 5.994196], [0.0, -0.0, 0.0], [2.826, 2.826, 0.0], [0.0, -0.0, 3.99613], [2.826, 2.826, 3.99613], [2.825328, -0.000307, 1.998065], [0.000672, 2.825693, 1.998065], [2.826672, 0.000307, 5.994196], [-0.000672, 2.826307, 5.994196]]}}], "superlattice": {"thicknesses_A": {"KNbO₃": 22.0, "YInO₃": 26.4}, "atoms_held": [1, 3, 6, 8, 11, 14, 17, 20, 23, 26, 29, 31, 34, 36, 39, 42, 45, 48, 51, 53, 56, 59, 63, 66, 70, 73, 76, 79, 82, 85, 89, 92, 95, 98, 102, 105, 108, 111, 115, 118], "structure_before_relaxing_A": {"symbols": ["O", "O", "O", "O", "O", "O", "O", "O", "O", "O", "O", "O", "O", "O", "O", "O", "O", "O", "O", "O", "O", "O", "O", "O", "O", "O", "O", "O", "O", "O", "O", "O", "O", "Nb", "Nb", "Nb", "Nb", "Nb", "Nb", "Nb", "Nb", "Nb", "Nb", "Nb", "K", "K", "K", "K", "K", "K", "K", "K", "K", "K", "K", "O", "O", "O", "O", "O", "O", "O", "O", "O", "O", "O", "O", "O", "O", "O", "O", "O", "O", "O", "O", "O", "O", "O", "O", "O", "O", "O", "O", "O", "O", "O", "O", "O", "O", "O", "O", "O", "O", "O", "In", "In", "In", "In", "In", "In", "In", "In", "In", "In", "In", "In", "In", "Y", "Y", "Y", "Y", "Y", "Y", "Y", "Y", "Y", "Y", "Y", "Y", "Y"], "cell": [[5.652, 0.0, 0.0], [0.0, 5.652, 0.0], [0.0, 0.0, 48.38542]], "positions": [[1.413109, 1.412932, 48.3852], [1.413109, 1.412932, 7.992041], [1.413109, 1.412932, 15.984302], [4.239109, 1.413068, 7.992481], [4.239109, 1.413068, 15.984742], [1.412891, 4.238932, 48.3852], [1.412891, 4.238932, 7.992041], [1.412891, 4.238932, 15.984302], [4.238891, 4.239068, 7.992481], [4.238891, 4.239068, 15.984742], [5.651492, 5.651653, 1.998065], [5.651492, 5.651653, 9.990326], [5.651492, 5.651653, 17.982587], [2.826508, 2.825653, 1.998065], [2.826508, 2.825653, 9.990326], [2.826508, 2.825653, 17.982587], [1.413109, 1.412932, 3.99635], [1.413109, 1.412932, 11.988611], [1.413109, 1.412932, 19.980872], [4.239109, 1.413068, 3.99591], [4.239109, 1.413068, 11.988171], [4.239109, 1.413068, 19.980432], [1.412891, 4.238932, 3.99635], [1.412891, 4.238932, 11.988611], [1.412891, 4.238932, 19.980872], [4.238891, 4.239068, 3.99591], [4.238891, 4.239068, 11.988171], [4.238891, 4.239068, 19.980432], [0.000508, 0.000347, 5.994196], [0.000508, 0.000347, 13.986457], [2.825492, 2.826347, 5.994196], [2.825492, 2.826347, 13.986457], [2.825492, 2.826347, 21.978718], [-0.0, -0.0, 0.0], [-0.0, -0.0, 7.992261], [-0.0, -0.0, 15.984522], [2.826, 2.826, 7.992261], [2.826, 2.826, 15.984522], [-0.0, -0.0, 3.99613], [-0.0, -0.0, 11.988391], [-0.0, -0.0, 19.980652], [2.826, 2.826, 3.99613], [2.826, 2.826, 11.988391], [2.826, 2.826, 19.980652], [2.825328, 5.651693, 1.998065], [2.825328, 5.651693, 9.990326], [2.825328, 5.651693, 17.982587], [0.000672, 2.825693, 1.998065], [0.000672, 2.825693, 9.990326], [0.000672, 2.825693, 17.982587], [2.826672, 0.000307, 5.994196], [2.826672, 0.000307, 13.986457], [5.651328, 2.826307, 5.994196], [5.651328, 2.826307, 13.986457], [5.651328, 2.826307, 21.978718], [1.083028, 1.740188, 23.405717], [1.083028, 1.740188, 31.530856], [1.083028, 1.740188, 39.655995], [3.909028, 1.085812, 24.614287], [3.909028, 1.085812, 32.739426], [3.909028, 1.085812, 40.864565], [3.909028, 1.085812, 0.604285], [1.742972, 4.566188, 23.405717], [1.742972, 4.566188, 31.530856], [1.742972, 4.566188, 39.655995], [4.568972, 3.911812, 24.614287], [4.568972, 3.911812, 32.739426], [4.568972, 3.911812, 40.864565], [4.568972, 3.911812, 0.604285], [0.803907, 0.38729, 26.041287], [0.803907, 0.38729, 34.166426], [0.803907, 0.38729, 42.291565], [2.022093, 3.21329, 26.041287], [2.022093, 3.21329, 34.166426], [2.022093, 3.21329, 42.291565], [1.083028, 1.740188, 28.676857], [1.083028, 1.740188, 36.801996], [1.083028, 1.740188, 44.927135], [3.909028, 1.085812, 27.468286], [3.909028, 1.085812, 35.593425], [3.909028, 1.085812, 43.718564], [1.742972, 4.566188, 28.676857], [1.742972, 4.566188, 36.801996], [1.742972, 4.566188, 44.927135], [4.568972, 3.911812, 27.468286], [4.568972, 3.911812, 35.593425], [4.568972, 3.911812, 43.718564], [4.848093, 5.26471, 21.978717], [4.848093, 5.26471, 30.103856], [4.848093, 5.26471, 38.228995], [4.848093, 5.26471, 46.354134], [3.629907, 2.43871, 30.103856], [3.629907, 2.43871, 38.228995], [3.629907, 2.43871, 46.354134], [-0.0, -0.0, 24.010002], [-0.0, -0.0, 32.135141], [-0.0, -0.0, 40.26028], [2.826, 2.826, 24.010002], [2.826, 2.826, 32.135141], [2.826, 2.826, 40.26028], [2.826, 2.826, -0.0], [-0.0, -0.0, 28.072572], [-0.0, -0.0, 36.197711], [-0.0, -0.0, 44.32285], [2.826, 2.826, 28.072572], [2.826, 2.826, 36.197711], [2.826, 2.826, 44.32285], [2.935429, 5.32326, 26.041287], [2.935429, 5.32326, 34.166426], [2.935429, 5.32326, 42.291565], [5.542571, 2.49726, 26.041287], [5.542571, 2.49726, 34.166426], [5.542571, 2.49726, 42.291565], [2.716571, 0.32874, 21.978717], [2.716571, 0.32874, 30.103856], [2.716571, 0.32874, 38.228995], [2.716571, 0.32874, 46.354134], [0.109429, 3.15474, 30.103856], [0.109429, 3.15474, 38.228995], [0.109429, 3.15474, 46.354134]]}, "structure_after_relaxing_A": {"symbols": ["O", "O", "O", "O", "O", "O", "O", "O", "O", "O", "O", "O", "O", "O", "O", "O", "O", "O", "O", "O", "O", "O", "O", "O", "O", "O", "O", "O", "O", "O", "O", "O", "O", "Nb", "Nb", "Nb", "Nb", "Nb", "Nb", "Nb", "Nb", "Nb", "Nb", "Nb", "K", "K", "K", "K", "K", "K", "K", "K", "K", "K", "K", "O", "O", "O", "O", "O", "O", "O", "O", "O", "O", "O", "O", "O", "O", "O", "O", "O", "O", "O", "O", "O", "O", "O", "O", "O", "O", "O", "O", "O", "O", "O", "O", "O", "O", "O", "O", "O", "O", "O", "In", "In", "In", "In", "In", "In", "In", "In", "In", "In", "In", "In", "In", "Y", "Y", "Y", "Y", "Y", "Y", "Y", "Y", "Y", "Y", "Y", "Y", "Y"], "cell": [[5.652, 0.0, 0.0], [0.0, 5.652, 0.0], [0.0, 0.0, 48.38542]], "positions": [[1.08711, 1.527218, 47.837517], [1.413109, 1.412932, 7.992041], [1.376559, 1.410266, 15.9526], [4.239109, 1.413068, 7.992481], [4.202127, 1.419842, 16.021295], [1.584547, 4.505113, 47.804163], [1.412891, 4.238932, 7.992041], [1.373029, 4.233081, 15.942156], [4.238891, 4.239068, 7.992481], [4.195298, 4.240881, 16.010987], [5.763865, 5.657668, 1.924781], [5.651492, 5.651653, 9.990326], [5.751482, 5.626741, 17.982293], [2.712322, 2.819914, 2.074375], [2.826508, 2.825653, 9.990326], [2.688149, 2.840218, 17.978199], [1.377896, 1.375749, 4.043839], [1.413109, 1.412932, 11.988611], [1.381559, 1.425303, 20.184761], [4.213625, 1.382472, 3.974663], [4.239109, 1.413068, 11.988171], [4.168611, 1.328747, 19.754149], [1.362647, 4.222911, 4.040232], [1.412891, 4.238932, 11.988611], [1.622564, 4.426916, 20.297035], [4.216467, 4.227016, 3.97647], [4.238891, 4.239068, 11.988171], [4.365095, 4.14209, 19.796669], [-0.027454, -0.00898, 5.995279], [0.000508, 0.000347, 13.986457], [2.82372, 2.818215, 6.012452], [2.825492, 2.826347, 13.986457], [3.206744, 2.605554, 21.80009], [-0.128063, -0.017208, -0.002318], [0.0, 0.0, 7.992261], [0.118155, -0.002252, 15.985497], [2.826, 2.826, 7.992261], [2.926739, 2.829779, 15.98079], [0.107701, -0.02993, 4.037941], [0.0, 0.0, 11.988391], [-0.062926, 0.153131, 19.996236], [2.934863, 2.794969, 3.964012], [2.826, 2.826, 11.988391], [2.882768, 3.008949, 19.976737], [2.814385, 5.59109, 2.076863], [2.825328, 5.651693, 9.990326], [2.82958, 5.684434, 17.929146], [0.048364, 2.760512, 2.071886], [0.000672, 2.825693, 9.990326], [0.030875, 2.836829, 17.929697], [2.852533, -0.012953, 6.011957], [2.826672, 0.000307, 13.986457], [5.67238, 2.812886, 6.013492], [5.651328, 2.826307, 13.986457], [5.706642, 3.018146, 22.023631], [1.413488, 1.500389, 23.394581], [1.083028, 1.740188, 31.530856], [1.080627, 1.746418, 39.654287], [4.125684, 1.151554, 24.540879], [3.909028, 1.085812, 32.739426], [3.916978, 1.102335, 40.859804], [3.918874, 0.954366, 0.044179], [2.03503, 4.644847, 23.547976], [1.742972, 4.566188, 31.530856], [1.737543, 4.568296, 39.650441], [4.645035, 3.940149, 24.615761], [4.568972, 3.911812, 32.739426], [4.549942, 3.935737, 40.875968], [4.713774, 3.881541, 0.052348], [0.889094, 0.389511, 26.077459], [0.803907, 0.38729, 34.166426], [0.825974, 0.405199, 42.275988], [2.056274, 3.225222, 26.048256], [2.022093, 3.21329, 34.166426], [2.007785, 3.226178, 42.28024], [1.105626, 1.735115, 28.678947], [1.083028, 1.740188, 36.801996], [1.097776, 1.729286, 44.968753], [3.95996, 1.116598, 27.394567], [3.909028, 1.085812, 35.593425], [3.937753, 1.103916, 43.689597], [1.722431, 4.531478, 28.732051], [1.742972, 4.566188, 36.801996], [1.762441, 4.57568, 44.931477], [4.57403, 3.934164, 27.449662], [4.568972, 3.911812, 35.593425], [4.580292, 3.91577, 43.728736], [5.088221, 5.639225, 21.868786], [4.845511, 5.268913, 30.100888], [4.848093, 5.26471, 38.228995], [4.950589, 5.347385, 46.321952], [3.641364, 2.433978, 30.097183], [3.629907, 2.43871, 38.228995], [3.548092, 2.49523, 46.287748], [0.176432, -0.061848, 24.044369], [0.0, 0.0, 32.135141], [0.002776, 0.0064, 40.253986], [2.871491, 2.810272, 24.061309], [2.826, 2.826, 32.135141], [2.82028, 2.832184, 40.253947], [2.853389, 2.86103, -0.052111], [0.025347, -0.001648, 28.069053], [0.0, 0.0, 36.197711], [0.038113, 0.006424, 44.288947], [2.844829, 2.835832, 28.06843], [2.826, 2.826, 36.197711], [2.79909, 2.826646, 44.286538], [3.025337, 5.339561, 25.928686], [2.935429, 5.32326, 34.166426], [2.956221, 5.329994, 42.287176], [5.568127, 2.485406, 26.068347], [5.542571, 2.49726, 34.166426], [5.520904, 2.502924, 42.282308], [2.756218, 0.354379, 22.00235], [2.714898, 0.326162, 30.107571], [2.716571, 0.32874, 38.228995], [2.722966, 0.335212, 46.377899], [0.127262, 3.160857, 30.098437], [0.109429, 3.15474, 38.228995], [0.058484, 3.152055, 46.368445]]}}, "run_times": ["r²SCAN relaxation of a strained layer in the DFT code, 4 runs (20 atoms): 16 to 80 s each on 16 vCPUs (AMD EPYC, Intel Xeon).", "r²SCAN bands and permittivity of a strained layer in the DFT code, 2 runs (20 atoms): 78 to 80 s each on 16 vCPUs (AMD EPYC, Intel Xeon).", "r²SCAN, HSE06, dielectric-dependent hybrid and spin–orbit levels of a strained layer in the DFT code, 2 runs (20 atoms): 92 to 543 s each on 16 vCPUs (AMD EPYC, Intel Xeon).", "r²SCAN relaxation of the superlattice (120 atoms): 291 s on 16 vCPUs (AMD EPYC)."]}